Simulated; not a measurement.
{"formula": "Nb2O5", "space_group": "P1", "property": "point defect", "of": {"defect": "F on O's site", "site": ["O", "1a", 0.8555, 0.3051, 0.4093]}, "method": {"name": "HSE06 supercell at one k-point, with the atoms held where r²SCAN left them after a search in PBEsol, and corrected for its size", "program": "VASP 6.6.1, with our DFT code for the band gap and the permittivities, and pydefect 0.10.1 for the correction"}, "notes": ["Only the nearest neighbours are listed, so longer bonds may be left out.", "In such a compound of Nb, HSE06's gap may be too wide as well as too narrow, and the levels' depths err with it.", "The remaining notes are on the crystal's structure and ground state.", "The gap in r²SCAN is typically 20 to 30% too narrow, by our tests."], "caution": "Some of these results are doubtful; see the notes after them.", "structure": {"cell": {"a": 3.809, "b": 14.487, "c": 15.202, "alpha": 104.89, "beta": 97.24, "gamma": 97.51}, "sites": [["Nb", "1a", 0, 0, 0], ["Nb", "1a", 0.008, 0.8072, 0.262], ["Nb", "1a", 0.0754, 0.6235, 0.5349], ["Nb", "1a", 0.1689, 0.0757, 0.2613], ["Nb", "1a", 0.2097, 0.8895, 0.5351], ["Nb", "1a", 0.3432, 0.1587, 0.5313], ["Nb", "1a", 0.423, 0.1159, 0.7341], ["Nb", "1a", 0.5553, 0.3851, 0.7303], ["Nb", "1a", 0.6019, 0.1988, 0.0042], ["Nb", "1a", 0.688, 0.651, 0.7304], ["Nb", "1a", 0.7101, 0.4674, 0.0036], ["Nb", "1a", 0.768, 0.2745, 0.2655], ["Nb", "1a", 0.8255, 0.9214, 0.733], ["Nb", "1a", 0.8357, 0.7285, -0.0005], ["Nb", "1a", 0.928, 0.5461, 0.266], ["Nb", "1a", 0.9405, 0.3532, 0.5325], ["O", "1a", 0.0117, 0.481, 0.5476], ["O", "1a", 0.0267, 0.3696, 0.6881], ["O", "1a", 0.0755, 0.1592, 0.9925], ["O", "1a", 0.0913, 0.0523, 0.1314], ["O", "1a", 0.1092, 0.9524, 0.2643], ["O", "1a", 0.1387, 0.871, 0.4155], ["O", "1a", 0.1511, 0.7612, 0.5462], ["O", "1a", 0.1703, 0.6519, 0.6942], ["O", "1a", 0.2131, 0.4517, 0.9858], ["O", "1a", 0.2555, 0.2392, 0.2746], ["O", "1a", 0.2619, 0.1178, 0.4089], ["O", "1a", 0.3082, 0.0476, 0.5731], ["O", "1a", 0.3274, 0.9517, 0.7067], ["O", "1a", 0.3563, 0.7397, 0.9881], ["O", "1a", 0.4061, 0.5345, 0.2771], ["O", "1a", 0.4386, 0.3228, 0.5587], ["O", "1a", 0.4579, 0.227, 0.6925], ["O", "1a", 0.5049, 0.1567, 0.8565], ["O", "1a", 0.5127, 0.0353, 0.9908], ["O", "1a", 0.5456, 0.8228, 0.2799], ["O", "1a", 0.5936, 0.6226, 0.571], ["O", "1a", 0.614, 0.5133, 0.7192], ["O", "1a", 0.6228, 0.4037, 0.85], ["O", "1a", 0.6622, 0.3221, 1.0011], ["O", "1a", 0.677, 0.2222, 0.134], ["O", "1a", 0.6936, 0.1153, 0.273], ["O", "1a", 0.7388, 0.905, 0.5773], ["O", "1a", 0.7534, 0.7935, 0.7177], ["O", "1a", 0.7692, 0.695, 0.8523], ["O", "1a", 0.7851, 0.5934, 0.9846], ["O", "1a", 0.8139, 0.5069, 0.1333], ["O", "1a", 0.8325, 0.3995, 0.2702], ["O", "1a", 0.8555, 0.3051, 0.4093], ["O", "1a", 0.869, 0.1975, 0.5442], ["O", "1a", 0.8972, 0.0771, 0.7213], ["O", "1a", 0.9118, 0.9694, 0.8561], ["O", "1a", 0.9329, 0.8749, 0.9952], ["O", "1a", 0.9397, 0.7677, 0.1322], ["O", "1a", 0.9814, 0.6812, 0.2809], ["O", "1a", 0.9927, 0.5796, 0.4129]], "relaxed_in": "r²SCAN", "starting_structure": "a calculated one from the Materials Project"}, "values": {"host_band_gap_eV": 3.05, "stable_charges": [1, 0], "further_charges_may_be_stable": true, "transition_levels": [{"charges": "+1/0", "above_valence_band_eV": null, "below_conduction_band_eV": null}]}, "ground_state": {"method": "r²SCAN", "program": "our DFT code", "energy_above_hull_meV_per_atom": 0, "magnetic_order": "none"}, "notes_on_the_results": {"notes": ["Charges from +1 to −1 were calculated, in a supercell of 168 atoms whose images lie 11.4 Å apart. There, at one mean-value k-point, away from Γ, VASP relaxed twelve defect structures with PBEsol, and then, with r²SCAN, the best at each charge that the defect held. A relaxation stops, often at its first step in the second functional, once it is predicted to gain under 4 meV more in the first or 8 meV in the second, and that gain is counted. One that runs out of steps may have up to 50 meV left. The size correction (after Kumagai and Oba) uses a static permittivity of 25 to 42 by axis. Of three sites it is on the one that is lowest at a charge of +1, by 0.08 and 1.34 eV in PBEsol. Its other charges were started only there, and on another site its levels may differ. Of the 40 sites that O has, only three were calculated.", "VASP then ran HSE06 on two of the defect's structures and on the perfect cell, with the atoms held. Those are the states that were stable in r²SCAN or might become so, and the hybrid hasn't tested any other charge. The valence-band top is the perfect cell's highest level, moved by r²SCAN's step from its k-point to the true top, and the gap of 3.0 eV is HSE06's by our DFT code.", "As the Fermi level rises through the gap, the defect's charge goes from +1 to 0. (+1/0) isn't settled: at a charge of 0, the study in r²SCAN, with self-interaction taken out, traps its electron, and the hybrid binds it less than that study does, and by under 0.6 eV if at all, on a structure from that study. It isn't known whether the defect can turn negative.", "Counting from the valence-band top, the study from r²SCAN's energies, in the same gap, has (+1/0) at 2.59 eV. That study's energy at a charge of 0 isn't plain r²SCAN's, whose self-interaction tends to spread a carrier. The trapped electron's energy is taken from its orbital, as calculated in the same structure without that carrier.", "At a charge of +1, it has 2 Nb at 1.97 to 2.23 Å, where O had 2 Nb at 1.79 to 2.09 Å.", "With self-interaction taken out, the study in r²SCAN traps an electron 0.46 eV from the conduction-band bottom, at a charge of 0. Methods can differ by half an eV or more on such a carrier, even on one structure.", "At a charge of −1 the extra electrons spread widely from each of the search's usual starting structures that settled in PBEsol, whose conduction band lies too low. So four distorted starting structures were relaxed again at a k-point where that band lies 0.38 eV higher. None gave a settled structure with those electrons localised in the gap. A DX centre isn't ruled out.", "These further numbers aren't settled. A state at a charge of 0 isn't counted, since a carrier is bound less than in r²SCAN with its self-interaction taken out. If it is counted, then by HSE06's own states, at +1 and 0, (+1/0) lies 0.17 eV below the conduction-band bottom.", "No starting structure put a second electron into the first one's distortion, so a state with two may lie lower than any here, which would deepen its level or add one.", "Another form of this crystal is 4 meV per atom lower, so this one may be unstable to a distortion that this supercell can't hold."], "on_the_method": {"known_error": "Twenty donors' levels were 0.13 eV from measured ones on average, but the eight deeper than 0.1 eV were 0.3 off and the worst 1.2."}}, "run_times": {"this_property": ["Our DFT code, r²SCAN single point, 2 runs (56 atoms): 33 s (16 k-points) and 87 s (56 k-points) on 16 vCPUs (Intel Xeon).", "Our DFT code, HSE06 single point with band energies (56 atoms, 10 k-points, bands at 3 k-points): 11 min on 32 vCPUs (Intel Xeon).", "Our DFT code, r²SCAN single point with band energies (56 atoms, 24 k-points, bands at 4 k-points): 13 s on 16 vCPUs (AMD EPYC).", "Our DFT code, r²SCAN DFPT Γ-point phonons, permittivity and Born charges with their ground state (56 atoms, 24 k-points, further k-points of its own for the field's response): 20 min on 16 vCPUs (AMD EPYC).", "pydefect, finite-size charge corrections, 16 runs: 2 to 8 s each on 4 vCPUs, summing to 61 s.", "Its runs, timed or not, include those on the perfect crystal, and the semilocal search for the defect's structures."]}}